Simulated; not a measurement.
{"series": "Ta on C's site in different crystals", "what_changes": "the host, in order of its band gap", "about": "These values are gathered from the members' own records, and the series may have further members that aren't given here. A pair of members is compared in the methods that have both. The methods disagree on it if two put it in opposite orders, each by more than any stated margin, and it's otherwise too close to tell if one is within that margin. Signs are counted likewise. A percentage is null where the mean size is within the margin. Agreement between methods doesn't show that they're right.", "quantities": [{"quantity": "the donor level, at which it stops being positive, in eV below the conduction-band bottom", "methods_and_checks": ["Each member is one guest atom in a supercell at one k-point, corrected for the cell's size, and usually by a larger cell in r²SCAN, which in narrow gaps has four. With VASP its structures were searched for in PBEsol and relaxed in r²SCAN, with rVV10 where that is named. The hybrids HSE06 and DD-RSH-CAM, in our DFT code, start mainly from those and from each other's, and r²SCAN's levels are set against HSE06's band edges, so the three aren't independent. Spin–orbit coupling is left out. Where an element has several sites, members may be on different ones. A value that isn't settled is left out, and the members' own records have further doubts. On 104 measured levels r²SCAN was 14% of the gap off on average, which passed our mark. It missed on 3d metals on a site and in Ge. On 105 measured levels HSE06 was 13% of the gap off on average, which passed our mark. It missed on 3d metals on a site, on interstitials and in Ge. On 98 measured levels DD-RSH-CAM was 16% of the gap off on average, which passed our mark. It missed on 3d metals on a site, on interstitials, in Ge, on single acceptors, on interstitial hydrogen and on 3d metals. The tests of the method as it's run here weren't blind: the calculation, and our rules for which values count, were refined after results on those cases had been seen, though nothing was fitted to them. In earlier blind tests against measurement, all three passed our mark on hydrogen and missed it on single donors, and r²SCAN passed it on 3d metals and missed it on single acceptors. A level in the gap is never negative, so the tally of signs says nothing here."], "members": [{"member": "SiC (F-43m)", "note": "A hydrogen-like model gives it in r²SCAN and HSE06. A spread carrier makes it less sure in DD-RSH-CAM.", "r²SCAN": 0.04, "HSE06": 0.04, "DD-RSH-CAM": 0.05}, {"member": "SiC (P6_3mc)", "note": "It rests on a trapped carrier's orbital in r²SCAN.", "r²SCAN": 0.78, "HSE06": 0.71, "DD-RSH-CAM": 0.77}, {"member": "Si2CN4 (Aea2)", "note": "It is (+1/−1) in HSE06 and DD-RSH-CAM.", "r²SCAN": 2.61, "HSE06": 2.56, "DD-RSH-CAM": 3.24}], "agreement": {"margin": 0.05, "all methods": {"on_each_member's_sign": {"agree": 2, "disagree": 0, "too_close_to_tell": 1}, "on_each_pair's_order": {"agree": 3, "disagree": 0}}, "HSE06 against r²SCAN": {"on_each_member's_sign": {"agree": 2, "disagree": 0, "too_close_to_tell": 1}, "on_each_pair's_order": {"agree": 3, "disagree": 0}, "mean_difference": -0.04, "mean_absolute_difference_as_percent_of_the_mean_size": 3.5, "mean_absolute_difference_in_changes_between_members_as_percent_of_their_mean_size": 2.7}, "DD-RSH-CAM against r²SCAN": {"on_each_member's_sign": {"agree": 2, "disagree": 0, "too_close_to_tell": 1}, "on_each_pair's_order": {"agree": 3, "disagree": 0}, "mean_difference": 0.21, "mean_absolute_difference_as_percent_of_the_mean_size": 19.0, "mean_absolute_difference_in_changes_between_members_as_percent_of_their_mean_size": 24.9}}}, {"quantity": "the acceptor level, at which it turns negative, in eV above the valence-band top", "methods_and_checks": ["Each member is one guest atom in a supercell at one k-point, corrected for the cell's size, and usually by a larger cell in r²SCAN, which in narrow gaps has four. With VASP its structures were searched for in PBEsol and relaxed in r²SCAN, with rVV10 where that is named. The hybrids HSE06 and DD-RSH-CAM, in our DFT code, start mainly from those and from each other's, and r²SCAN's levels are set against HSE06's band edges, so the three aren't independent. Spin–orbit coupling is left out. Where an element has several sites, members may be on different ones. A value that isn't settled is left out, and the members' own records have further doubts. On 104 measured levels r²SCAN was 14% of the gap off on average, which passed our mark. It missed on 3d metals on a site and in Ge. On 105 measured levels HSE06 was 13% of the gap off on average, which passed our mark. It missed on 3d metals on a site, on interstitials and in Ge. On 98 measured levels DD-RSH-CAM was 16% of the gap off on average, which passed our mark. It missed on 3d metals on a site, on interstitials, in Ge, on single acceptors, on interstitial hydrogen and on 3d metals. The tests of the method as it's run here weren't blind: the calculation, and our rules for which values count, were refined after results on those cases had been seen, though nothing was fitted to them. In earlier blind tests against measurement, all three passed our mark on hydrogen and missed it on single donors, and r²SCAN passed it on 3d metals and missed it on single acceptors. A level in the gap is never negative, so the tally of signs says nothing here."], "members": [{"member": "SiC (F-43m)", "note": "None was found in r²SCAN. None is counted, though there may be one, in HSE06 and DD-RSH-CAM."}, {"member": "SiC (P6_3mc)", "note": "It isn't settled in r²SCAN.", "HSE06": 2.77, "DD-RSH-CAM": 2.86}, {"member": "Si2CN4 (Aea2)", "note": "It is (+1/−1) in HSE06 and DD-RSH-CAM.", "r²SCAN": 3.26, "HSE06": 3.22, "DD-RSH-CAM": 4.21}], "agreement": {"margin": 0.05, "all methods": {"on_each_member's_sign": {"agree": 2, "disagree": 0}, "on_each_pair's_order": {"agree": 1, "disagree": 0}}, "DD-RSH-CAM against HSE06": {"on_each_member's_sign": {"agree": 2, "disagree": 0}, "on_each_pair's_order": {"agree": 1, "disagree": 0}, "mean_difference": 0.54, "mean_absolute_difference_as_percent_of_the_mean_size": 18.0, "mean_absolute_difference_in_changes_between_members_as_percent_of_their_mean_size": 200.0}}}, {"quantity": "formation energy from the elements at 0 K, with the Fermi level in mid-gap, in eV", "methods_and_checks": ["The guest comes from its element at 0 K, and any atom that it replaces returns to its own, so no compound limits their chemical potentials. The Fermi level is in the middle of HSE06's gap, and each method has its own lowest charge there. The elements have r²SCAN's structures and magnetic orders in each method, but for weak moments and moves worth under 0.05 eV, and any change that r²SCAN found in a larger supercell is added in each. Unless it's noted otherwise, the r²SCAN and rev-vdW-DF2 values are VASP's, shifted by our DFT code's difference from it on single points in r²SCAN. The HSE06 value comes from the same code and supercells as its levels, with no dispersion forces. The rev-vdW-DF2 value comes from single points in VASP on r²SCAN's structures and spins, at each charge within 0.5 eV of the lowest in r²SCAN. HSE06's and rev-vdW-DF2's formation energies haven't been checked against measurements."], "members": [{"member": "SiC (F-43m)", "note": "HSE06's value rests on elemental Ta, and a hybrid is poorly suited to a metal with partly filled d bands.", "r²SCAN": 8.09, "HSE06": 7.97, "rev-vdW-DF2": 7.82}, {"member": "SiC (P6_3mc)", "note": "HSE06's value rests on elemental Ta, and a hybrid is poorly suited to a metal with partly filled d bands.", "r²SCAN": 8.75, "HSE06": 8.63, "rev-vdW-DF2": 8.52}, {"member": "Si2CN4 (Aea2)", "note": "HSE06's value rests on elemental Ta, and a hybrid is poorly suited to a metal with partly filled d bands.", "r²SCAN": 1.18, "HSE06": 1.42, "rev-vdW-DF2": 1.26}], "agreement": {"margin": 0.1, "all methods": {"on_each_member's_sign": {"agree": 3, "disagree": 0}, "on_each_pair's_order": {"agree": 3, "disagree": 0}}, "HSE06 against r²SCAN": {"on_each_member's_sign": {"agree": 3, "disagree": 0}, "on_each_pair's_order": {"agree": 3, "disagree": 0}, "mean_difference": 0.0, "mean_absolute_difference_as_percent_of_the_mean_size": 2.7, "mean_absolute_difference_in_changes_between_members_as_percent_of_their_mean_size": 4.8}, "rev-vdW-DF2 against r²SCAN": {"on_each_member's_sign": {"agree": 3, "disagree": 0}, "on_each_pair's_order": {"agree": 3, "disagree": 0}, "mean_difference": -0.14, "mean_absolute_difference_as_percent_of_the_mean_size": 3.2, "mean_absolute_difference_in_changes_between_members_as_percent_of_their_mean_size": 4.6}}}]}